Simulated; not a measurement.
{"formula": "BaSrMo2O8", "space_group": "I-4m2", "property": "infrared spectrum", "method": {"name": "r²SCAN, from the harmonic vibrations at Γ and the Born charges", "program": "dft", "known_error": "In our tests of r²SCAN on 200 measured infrared and Raman lines of 41 crystals, half of the frequencies were within 1.6% and nine in ten within 7%, soft ones worst, but no intensity was compared with a measurement."}, "notes": ["By symmetry, the optical modes are 4A1 + 2B1, seen in Raman spectra alone; 7B2 + 9E, seen in both Raman and infrared spectra; and 2A2, seen in neither.", "Only a few kinds of bond are examined in naming a mode's motion, so it may also stretch others.", "The lines are at their harmonic, transverse frequencies. Stability away from Γ wasn't calculated. Intensities are areas, averaged over directions and for a mole of the formula as it's written. A relative one has the largest as 100, and is null where symmetry forbids the line. Brackets give the direction of the field that is absorbed. Only the main shares of the kinetic energy are given.", "The remaining notes are on the crystal's structure and ground state.", "In a wide-gap oxide of Ti, V, Nb, Ta, Mo or W, the gap in r²SCAN is typically 0 to 15% below the measured edge of absorption, by our tests."], "values": {"infrared_active_lines": 16, "strongest_line_cm-1": 826, "its_intensity_km_per_mol": 3230, "total_intensity_km_per_mol": 6977, "highest_polar_longitudinal_frequency_cm-1": 933, "lines": [{"frequency_cm-1": 47, "symmetry": "A2", "relative_intensity": null, "raman_active": false, "kinetic_energy": "O 100%", "motion": "turns MoO₄ groups"}, {"frequency_cm-1": 73, "symmetry": "E (⊥ c)", "relative_intensity": 0, "raman_active": true, "kinetic_energy": "Mo 44%, O 26%, Ba 20%", "motion": "shifts MoO₄ groups"}, {"frequency_cm-1": 90, "symmetry": "B2 (∥ c)", "relative_intensity": 0, "raman_active": true, "kinetic_energy": "Mo 35%, Ba 26%, O 20%"}, {"frequency_cm-1": 92, "symmetry": "E (⊥ c)", "relative_intensity": 0, "raman_active": true, "kinetic_energy": "O 69%, Ba 19%", "motion": "turns MoO₄ groups"}, {"frequency_cm-1": 124, "symmetry": "E (⊥ c)", "relative_intensity": 9, "raman_active": true, "kinetic_energy": "Sr 61%, Mo 20%, O 16%"}, {"frequency_cm-1": 125, "symmetry": "A2", "relative_intensity": null, "raman_active": false, "kinetic_energy": "O 100%", "motion": "turns MoO₄ groups"}, {"frequency_cm-1": 133, "symmetry": "B2 (∥ c)", "relative_intensity": 6, "raman_active": true, "kinetic_energy": "Sr 62%, O 21%, Mo 16%"}, {"frequency_cm-1": 165, "symmetry": "E (⊥ c)", "relative_intensity": 1, "raman_active": true, "kinetic_energy": "O 47%, Ba 26%, Mo 22%"}, {"frequency_cm-1": 170, "symmetry": "B2 (∥ c)", "relative_intensity": 8, "raman_active": true, "kinetic_energy": "Ba 47%, Mo 26%, O 26%"}, {"frequency_cm-1": 188, "symmetry": "E (⊥ c)", "relative_intensity": 3, "raman_active": true, "kinetic_energy": "O 90%", "motion": "turns MoO₄ groups"}, {"frequency_cm-1": 275, "symmetry": "B1", "relative_intensity": null, "raman_active": true, "kinetic_energy": "O 100%", "motion": "bends MoO₄ groups"}, {"frequency_cm-1": 286, "symmetry": "E (⊥ c)", "relative_intensity": 4, "raman_active": true, "kinetic_energy": "O 82%, Mo 18%", "motion": "bends MoO₄ groups"}, {"frequency_cm-1": 320, "symmetry": "B1", "relative_intensity": null, "raman_active": true, "kinetic_energy": "O 100%", "motion": "bends MoO₄ groups"}, {"frequency_cm-1": 330, "symmetry": "A1", "relative_intensity": null, "raman_active": true, "kinetic_energy": "O 100%", "motion": "bends MoO₄ groups"}, {"frequency_cm-1": 336, "symmetry": "E (⊥ c)", "relative_intensity": 0, "raman_active": true, "kinetic_energy": "O 87%", "motion": "bends MoO₄ groups"}, {"frequency_cm-1": 349, "symmetry": "B2 (∥ c)", "relative_intensity": 3, "raman_active": true, "kinetic_energy": "O 75%, Mo 24%", "motion": "bends MoO₄ groups"}, {"frequency_cm-1": 370, "symmetry": "A1", "relative_intensity": null, "raman_active": true, "kinetic_energy": "O 100%", "motion": "bends MoO₄ groups"}, {"frequency_cm-1": 392, "symmetry": "B2 (∥ c)", "relative_intensity": 0, "raman_active": true, "kinetic_energy": "O 79%, Mo 20%", "motion": "bends MoO₄ groups"}, {"frequency_cm-1": 820, "symmetry": "B2 (∥ c)", "relative_intensity": 16, "raman_active": true, "kinetic_energy": "O 78%, Mo 22%", "motion": "stretches Mo–O antisymmetrically"}, {"frequency_cm-1": 826, "symmetry": "E (⊥ c)", "relative_intensity": 100, "raman_active": true, "kinetic_energy": "O 80%, Mo 20%", "motion": "stretches Mo–O antisymmetrically"}, {"frequency_cm-1": 846, "symmetry": "E (⊥ c)", "relative_intensity": 14, "raman_active": true, "kinetic_energy": "O 80%, Mo 20%", "motion": "stretches Mo–O antisymmetrically"}, {"frequency_cm-1": 846, "symmetry": "B2 (∥ c)", "relative_intensity": 51, "raman_active": true, "kinetic_energy": "O 78%, Mo 22%", "motion": "stretches Mo–O antisymmetrically"}, {"frequency_cm-1": 914, "symmetry": "A1", "relative_intensity": null, "raman_active": true, "kinetic_energy": "O 100%", "motion": "stretches Mo–O symmetrically"}, {"frequency_cm-1": 938, "symmetry": "A1", "relative_intensity": null, "raman_active": true, "kinetic_energy": "O 100%", "motion": "stretches Mo–O symmetrically"}]}, "structure": {"cell": {"a": 7.859, "c": 6.988}, "sites": [["Ba", "2a", 0, 0, 0], ["Sr", "2c", 0, 0.5, 0.25], ["Mo", "2b", 0, 0, 0.5], ["Mo", "2d", 0, 0.5, 0.75], ["O", "8i", 0.18, 0, 0.6526], ["O", "8i", 0.3255, 0, 0.0907]], "relaxed_in": "r²SCAN", "starting_structure": "a calculated one from the Alexandria database"}, "ground_state": {"method": "r²SCAN", "program": "dft", "energy_above_hull_meV_per_atom": 50, "magnetic_order": "none"}, "notes_on_the_results": {"notes": ["The Born charges, as means over directions and each element's atoms, are 2.98 for Ba, 2.83 for Sr, 3.64 for Mo and −1.64 for O. A line's dipole needn't follow from the mean Born charges, since their principal values run from −3.30 to −0.67 for O."]}, "run_times": {"this_property": ["r²SCAN DFPT Γ-point phonons, permittivity and Born charges with their ground state (12 atoms, 45 k-points, further k-points of its own for the field's response): 28 s on 16 vCPUs (AMD EPYC)."]}}